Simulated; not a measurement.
{"formula": "Sr3La2N4", "space_group": "C2/m", "property": "surface energy and work function", "of": {"face": "(0 0 1)", "termination": "La, with N at 0.40 Å beneath it as cut"}, "method": {"name": "r²SCAN on a slab", "program": "dft", "known_error": "In our r²SCAN tests, work functions were 0.2 eV too low on average and up to 0.7 (37 faces of 16 crystals), and five elements' mean surface energies within 21% of measurement; compounds' are untested."}, "notes": ["The surface stress is rough: in our test on one face of a metal, it went from 0.8 to 1.9 N/m with the mesh and the thickness.", "The cut breaks 8.4 La–N (2.70 Å) bonds per nm², for the two new faces together.", "The slab is bare and stoichiometric. A learned potential (PET-OMat) chose its cut and starting positions, from which r²SCAN relaxed it. A reconstruction may have been missed, and no other thickness was tried."], "caution": "Some of these results are doubtful; see the notes after them.", "values": {"surface_energy_J_per_m2": 0.4, "work_function_eV": 2.07, "tensile_surface_stress_averaged_over_directions_N_per_m": 0.9, "outer_atoms_move_out_from_slab_middle_A": {"La": -0.06}}, "structure": {"cell": {"a": 12.61, "b": 3.774, "c": 9.511, "beta": 120.64}, "sites": [["Sr", "2a", 0, 0, 0], ["Sr", "4i", 0.2085, 0, 0.8254], ["La", "4i", 0.3915, 0, 0.6307], ["N", "4i", 0.2004, 0, 0.3199], ["N", "4i", 0.4104, 0, 0.1236]], "relaxed_in": "r²SCAN", "starting_structure": "a calculated one from the Alexandria database", "slab": {"atoms": 18, "thickness_A": 16.4, "surface_cell": {"a": 3.77, "b": 6.58, "gamma": 106.7}}}, "ground_state": {"method": "r²SCAN", "program": "dft", "energy_above_hull_meV_per_atom": 60, "magnetic_order": "none"}, "notes_on_the_results": {"notes": ["The atoms of so soft a crystal can stay where the learned potential left them, with forces under the limit, so the outer atoms' moves are unsure.", "The remaining notes are on the crystal's structure and ground state.", "The ground state's bands, in r²SCAN, touch or overlap only slightly, and that functional can close a real gap."]}, "run_times": {"this_property": ["The learned potential PET-OMat, first guess at the structure, which DFT may not use (9 atoms): 11 s on 4 vCPUs (Intel Xeon).", "The learned potential PET-OMat, screening and relaxations of candidate slabs, 3 runs (at most 112 atoms): from 70 s (1 face) to 6.3 min (17 faces) on 16 vCPUs (AMD EPYC), summing to 8.7 min.", "r²SCAN relaxation in a fixed cell, 3 runs (cell with vacuum): from 29 s (18 atoms, 60 k-points, 4 steps) to 2.4 min (36 atoms, 20 k-points, 8 steps) on 16 vCPUs (AMD EPYC), summing to 4.0 min.", "r²SCAN single point, 6 runs: from 28 s (18 atoms, 135 k-points, cell with vacuum) to 2.1 min (36 atoms, 49 k-points, cell with vacuum) on 16 vCPUs, summing to 6.0 min.", "r²SCAN single point with band energies (36 atoms, 49 k-points, bands at 20 k-points, cell with vacuum): 78 s on 16 vCPUs (AMD EPYC).", "Together these used 5.3 vCPU-hours.", "These runs were for 3 cuts of its faces together."]}}